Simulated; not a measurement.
{"formula": "Sm3Si6N11", "space_group": "P4bm", "property": "orbital make-up of the electronic states", "method": {"name": "r²SCAN, with Löwdin's projections of the states", "program": "our DFT code", "known_error": "In our tests on 61 crystals, our DFT code and VASP agreed within 0.05 eV on a centre and 1 point on a share nine times in ten, but another choice of orbitals often changes a share by 10 to 60% of itself, and typically moves a centre by 0.1 eV, or by 0.3 for an early metal's d and 0.7 for a metal's p."}, "notes": ["Our DFT code projects the states on free atoms' orbitals, made orthogonal by Löwdin's method, and our own script averages over energy, so counts and shares are approximate.", "A shell's centre is the mean energy of the middle 80% of its filled states, over all its element's atoms, and its marks are the means around their 10% and 90% points. Its count includes its share of the bonds, so a formally empty shell has one too.", "What a shell has below the lowest energy that is counted, as in the 2s bands of N, O and F, is left out, so its count can be short.", "Energies are from the valence-band top, and states are counted down to −12 eV. A shell may have gaps between its marks, so its centre is a mean and needn't be a level. Weight in a distant band can pull a mark far out, and the centre too.", "The shares of the highest filled and the lowest empty state are means over any states that are degenerate with them. Those within 0.3 eV can differ, since a flatter band nearby can outweigh that state.", "The rest of the states lies in shells that aren't named, such as most elements' outer s, or in no orbital, as between the atoms. Most metals' empty p shells aren't projected on, so their neighbours' counts and shares take in part of that weight.", "The d shell of Sm is wide enough to take in part of the neighbours' states, so its weight in the filled states can be too high.", "The remaining notes are on the crystal's structure and ground state.", "Sm is calculated as trivalent, with its 4f electrons held in the core, so their moment and levels are left out. Its PAW file is pslibrary's, regenerated with an added f projector that was set by agreement with VASP.", "Sm's empty 4f level may really lie below the conduction band, and narrow the gap.", "The gap in r²SCAN is usually too narrow, unless a real 4f level lies inside it."], "structure": {"cell": {"a": 10.004, "c": 4.854}, "sites": [["Sm", "2a", 0, 0, 0], ["Sm", "4c", 0.1821, 0.6821, 0.0159], ["Si", "4c", 0.3819, 0.8819, 0.0605], ["Si", "8d", 0.0793, 0.2088, 0.5494], ["N", "2b", 0.5, 0, 0.0907], ["N", "4c", 0.3472, 0.8472, 0.7134], ["N", "8d", 0.0773, 0.2271, 0.1958], ["N", "8d", 0.0796, 0.8199, 0.6651]], "relaxed_in": "r²SCAN", "starting_structure": "a calculated one from the Materials Project"}, "values": {"filled_shells": {"Sm 5d": {"electrons_per_atom": 1.4, "centre_eV": -2.72, "lower_mark_eV": -5.7, "upper_mark_eV": -1.0}, "Si 3p": {"electrons_per_atom": 1.1, "centre_eV": -4.97, "lower_mark_eV": -7.3, "upper_mark_eV": -2.6}, "N 2p": {"electrons_per_atom": 4.5, "centre_eV": -3.17, "lower_mark_eV": -6.9, "upper_mark_eV": -1.0}}, "shares_within_0.3_eV_of_the_valence_band_top_percent": {"N 2p": 91, "Sm 5d": 5, "Si 3p": 1, "the rest": 3}, "shares_within_0.3_eV_of_the_conduction_band_bottom_percent": {"Sm 5d": 67, "Si 3p": 10, "N 2p": 8, "the rest": 15}, "shares_of_the_highest_filled_state_percent": {"N 2p": 94, "Sm 5d": 2, "Si 3p": 2, "the rest": 2}, "shares_of_the_lowest_empty_state_percent": {"Sm 5d": 61, "Si 3p": 16, "N 2p": 2, "the rest": 20}}, "ground_state": {"method": "r²SCAN", "program": "our DFT code", "energy_above_hull_meV_per_atom": 0, "magnetic_order_without_4f_moments": "none"}, "run_times": {"this_property": ["Our DFT code, r²SCAN single point with density of states (40 atoms, 45 k-points, 432-point k-mesh for the density of states): 1.8 min on 16 vCPUs (AMD EPYC)."]}}